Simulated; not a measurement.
{"formula": "Rb2GeO3", "space_group": "P2_1/c", "property": "refractive index and optical absorption", "method": {"name": "r²SCAN by independent particles, moved to HSE06's gap, without excitons, local fields, phonons or spin–orbit coupling", "program": "dft", "known_error": "In our tests on 54 crystals with direct gaps over 1.2 eV, it missed the refractive index measured below the gap by 3% on average, while Abbe numbers were about a quarter too high, and absorption near the edge was often only half the measured."}, "notes": ["The remaining notes are on the crystal's structure and ground state.", "The gap in r²SCAN is typically 20 to 30% too narrow, by our tests."], "structure": {"cell": {"a": 6.669, "b": 13.523, "c": 16.736, "beta": 107.34}, "sites": [["Rb", "4e", 0.0206, 0.1166, 0.4178], ["Rb", "4e", 0.1103, 0.1164, 0.8592], ["Rb", "4e", 0.1119, 0.6991, 0.3014], ["Rb", "4e", 0.2719, 0.5866, 0.5282], ["Rb", "4e", 0.3456, 0.5052, 0.7787], ["Rb", "4e", 0.4238, 0.6435, 0.9968], ["Ge", "4e", 0.1686, 0.1171, 0.6342], ["Ge", "4e", 0.2693, 0.1522, 0.0997], ["Ge", "4e", 0.4677, 0.2468, 0.2853], ["O", "4e", 0.0687, 0.582, 0.8533], ["O", "4e", 0.0987, 0.0615, 0.1133], ["O", "4e", 0.116, 0.235, 0.5801], ["O", "4e", 0.2747, 0.7289, 0.6588], ["O", "4e", 0.2875, 0.0395, 0.5798], ["O", "4e", 0.3032, 0.1943, 0.3361], ["O", "4e", 0.3451, 0.1395, 0.7379], ["O", "4e", 0.3904, 0.1329, 0.0237], ["O", "4e", 0.4748, 0.1714, 0.197]], "relaxed_in": "r²SCAN", "starting_structure": "a measured one from the Crystallography Open Database"}, "values": {"refractive_index_at_long_wavelengths": 1.62, "electronic_permittivity": 2.61, "refractive_index_at_589_nm": 1.64, "refractive_index_at_589_nm_by_polarisation": {"along b": 1.63, "at 37° from c": 1.63, "at 20° from a": 1.65}, "birefringence_at_long_wavelengths": 0.024, "birefringence_at_589_nm": 0.025, "abbe_number": 46, "onset_of_direct_absorption_at_1_per_μm_eV": 5.14, "onset_above_band_gap_eV": 0.34, "onset_of_direct_absorption_at_10_per_μm_eV": 6.04, "direct_absorption_at_589_nm_per_μm": 0, "efficiency_of_an_ideal_solar_cell_0.5_μm_thick_by_direct_absorption_percent": 0.0}, "ground_state": {"method": "r²SCAN", "program": "dft", "energy_above_hull_meV_per_atom": 0, "magnetic_order": "none"}, "notes_on_the_results": {"notes": ["Every transition is moved up by 1.04 eV, which makes the least direct gap 4.81 eV, as in HSE06. That is also its band gap, to within 0.02 eV.", "The transition across r²SCAN's least direct gap, at Γ, is weak: its Kane energy 2|p|²/m is 0.06 eV, as a mean over polarisations. That is summed over the 3 transitions within about 0.03 eV of the lowest. The first transition at that point whose mean Kane energy is 1 eV or more lies 0.31 eV higher.", "Direct absorption that is under 1 per μm, but can still matter in a thick piece, begins at the least direct gap of 4.81 eV.", "Some polarisation reaches 1 per μm at 5.07 eV, and at 5.21 eV all of them do, a spread of 0.14 eV. The first polarisation lies at 36° from a and the last at 30° from a, 66° apart.", "Up to 12 eV, the mean ε₂, smoothed by 0.1 eV, has peaks of 2.2 at 8.0 eV and 1.7 at 10.6 eV.", "The onsets share the error of HSE06's gap. In our tests on crystals other than halides to which it gave 4 to 6 eV, HSE06 missed 14 measured band gaps by 0.4 eV on average, nearly always too narrow, and 28 edges of absorption by as much, either way."]}, "run_times": {"this_property": ["HSE06 single point with band energies (72 atoms, 4 k-points, bands at 7 k-points): 67 s on 32 vCPUs (AMD EPYC).", "r²SCAN single point with independent-particle optics (72 atoms, 12 k-points, 575 bands, k·p interpolation between the k-points): 3.8 min on 16 vCPUs (Intel Xeon).", "r²SCAN single point with independent-particle optics (72 atoms, 12 k-points, 1 k-point for the optics, 144 empty bands): 2.2 min on 16 vCPUs (Intel Xeon).", "Together these used 2.2 vCPU-hours."]}}